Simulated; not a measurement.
{"material": "amorphous SiO₂/largely crystalline HfO₂ with an oxide layer of 75% Lu and 25% Sr", "family": "dipole layers between amorphous silica and largely crystalline hafnia", "design": {"dopant": "Lu", "codopant": "Sr", "share": 25}, "added_cations_1e14_per_cm2": {"Lu": 5.44, "Sr": 1.81}, "method": "Learned potentials made this structure. NEP89 quenched the two films, and PET-MAD relaxed them, and then, with every mass set to 25 u, melted the middle of the stack at 5000 K, held it at 3200 K for 4.5 ps, cooled it to 1400 K in 9 ps and then to 100 K, and relaxed it. r²SCAN at 500 eV (PAW, Γ point, dipole correction) then relaxed it for up to 12 steps, towards 0.12 eV/Å. Atoms tagged 0 stayed where the potentials put them, and those tagged 2 moved as one body. The undoped stacks' and crystalline oxides' values were calculated beforehand in the DFT code, with the same PAW files. A threshold shift is the vacuum step of a blank, which is the same stack with a layer of HfO₂, less this stack's.", "check_against_measurements": "This method missed its check: for six elements, differences between mean shifts were 0.32 V off, where 0.25 was allowed and predicting no change gives 0.44. That supports a large change's direction, and not its size. The other quantities are unchecked. No measured shift was compared for Lu. Measured with Sr alone, in other stacks: the most negative of five caps of unknown dose (Kirsch et al., Applied Physics Letters, 2008), whose shifts were 0.25 to 0.6 V in size (Sivasubramani et al., VLSI Symposium 2007).", "limits": "There is no silicon channel, gate metal or fixed charge, and the layer was put at the interface by hand. The potentials have no explicit long-range electrostatics. PET-MAD's energies favour large dipoles more than r²SCAN's do, so it probably exaggerates differences between layers. The slab's free faces can set its gap. The melt's height is fixed by an assumed volume for each oxide, which the added thickness mostly repeats.", "note": "This is one small glass. Its step scatters from glass to glass by 0.6 to 1.2 V, depending on the layer, so only the mean of many is a prediction. A state's shares are as the DFT code divides it among the atoms, and another division would give other shares.", "zero_of_the_shifts": "The blank only adds HfO₂ to HfO₂, which should shift nothing, yet its vacuum step lies 0.26 ± 0.05 V from that of the stack with no layer, for an unknown cause. So the zero of these shifts is unsure by about that much, and those from the blank were mostly more negative than the measured ones.", "threshold_shift_of_all_cells_V": {"mean": -0.418, "standard_error": 0.079, "cells": 126, "mean_from_the_stack_with_no_layer": -0.154}, "r2SCAN": {"vacuum_step_hafnia_less_silica_eV": -0.965, "slab_gap_eV": 4.122, "highest_filled_state_shares": {"Si": 0.0, "O": 0.93, "Hf": 0.03, "Lu": 0.03, "Sr": 0.0}, "lowest_empty_state_shares": {"Si": 0.0, "O": 0.43, "Hf": 0.57, "Lu": 0.0, "Sr": 0.0}, "threshold_shift_V": -0.819, "largest_force_left_eV_per_angstrom": 0.103, "dopants": {"Lu": {"effective_coordination_number": 4.87, "oxygen_bond_angstrom": 2.185, "share_of_its_oxygens_on_Si": 0.62, "share_of_its_oxygens_on_Hf": 0.45}, "Sr": {"effective_coordination_number": 5.57, "oxygen_bond_angstrom": 2.545, "share_of_its_oxygens_on_Si": 0.58, "share_of_its_oxygens_on_Hf": 0.5}}, "Si_O_Si_bridges": 39, "oxygens_on_one_Si": 18, "O_O_bonds": 0}, "structure_from_the_learned_potentials": {"cell_angstrom": [10.5, 10.5, 29.0], "elements": "Si Si Si O O Si O Si O O O O O Si O Si O Si O O O Si O O Si O O O O O Si Si Si O Si Si O Si O O O O Si O Si O O O O O Si Si O O O Si Si O O O Si O O Si O O O O O O O O O O Hf O Hf Hf Hf O O Hf O O O O O O Hf Hf O Hf Hf O O Hf Hf O O Hf Hf Hf O O O Hf O Hf O Hf Hf O O O O O Hf O O Hf O O O O O O O O O O Hf O O O O O Hf O O Hf O O O Hf O Lu Sr O O O Lu Lu Lu O O Lu O O O O O Sr Lu", "tags": "0111111110000101010111011111001000110011111001111100000000010000100101112111222211211221122121221212212121112212111211221111212112112221212222211111111111111111111", "positions_angstrom": [[6.223, 4.49, 6.513], [6.532, 4.432, 9.617], [8.436, 2.407, 10.76], [6.084, 5.17, 12.581], [9.501, 10.317, 13.797], [0.939, 5.677, 10.813], [0.928, 4.95, 9.375], [9.319, 8.721, 14.061], [8.365, 8.228, 12.82], [4.187, 0.811, 5.862], [7.568, 8.087, 5.964], [6.368, 3.982, 8.041], [7.666, 4.291, 5.765], [3.164, 0.427, 11.602], [9.73, 7.758, 7.445], [6.714, 4.82, 14.05], [4.166, 2.169, 8.056], [9.546, 4.289, 14.498], [9.373, 4.705, 7.699], [7.966, 0.871, 10.345], [1.9, 1.212, 12.142], [4.319, 9.949, 14.227], [4.89, 8.663, 6.317], [3.818, 0.481, 15.408], [1.893, 4.536, 13.454], [7.606, 5.563, 9.935], [2.964, 3.487, 13.96], [9.213, 2.994, 15.444], [3.679, 10.112, 8.156], [10.27, 10.38, 7.173], [7.268, 10.303, 9.377], [9.988, 9.17, 8.187], [6.169, 7.696, 6.773], [6.127, 0.39, 8.338], [5.485, 8.09, 9.743], [4.983, 5.826, 11.549], [9.416, 6.224, 5.416], [9.2, 7.764, 5.91], [9.581, 3.095, 9.849], [3.736, 6.401, 12.28], [1.658, 7.163, 10.578], [0.373, 3.825, 13.677], [2.248, 8.483, 9.814], [8.571, 9.499, 8.864], [10.389, 3.931, 8.712], [6.248, 9.443, 10.342], [7.004, 3.132, 10.508], [10.071, 6.037, 11.506], [3.847, 8.022, 9.452], [8.932, 2.143, 12.253], [9.216, 4.729, 6.069], [3.746, 9.859, 6.536], [6.428, 7.874, 8.396], [5.076, 3.48, 5.907], [2.205, 9.547, 5.995], [0.645, 10.102, 5.839], [0.906, 2.618, 6.17], [0.977, 9.071, 8.807], [0.717, 1.18, 5.368], [5.031, 4.845, 10.238], [3.995, 2.358, 6.436], [5.842, 6.102, 6.475], [2.51, 2.918, 6.044], [4.596, 0.791, 8.819], [4.11, 0.928, 10.347], [0.59, 2.769, 7.79], [10.373, 3.712, 5.493], [2.507, 9.449, 11.118], [10.183, 8.895, 5.144], [6.261, 3.481, 14.797], [8.294, 4.612, 13.461], [5.842, 7.151, 11.009], [9.749, 4.73, 22.034], [2.57, 1.212, 17.747], [8.064, 6.43, 16.469], [4.899, 8.9, 16.916], [1.0, 0.595, 22.326], [6.249, 8.503, 23.423], [2.745, 3.257, 23.426], [6.249, 9.977, 22.034], [0.511, 3.036, 19.164], [0.039, 2.162, 17.07], [6.248, 2.005, 21.841], [8.773, 2.725, 17.992], [5.767, 2.424, 17.81], [4.497, 1.96, 23.799], [0.998, 1.965, 23.799], [2.33, 6.377, 17.938], [7.234, 2.75, 16.472], [9.748, 3.259, 23.426], [2.75, 9.98, 22.04], [9.664, 7.018, 19.597], [6.245, 3.255, 23.425], [7.317, 4.744, 17.096], [0.998, 7.213, 23.799], [9.752, 8.508, 23.428], [6.79, 9.505, 16.355], [2.749, 2.007, 21.84], [7.355, 0.839, 15.907], [4.498, 0.593, 22.325], [4.496, 5.842, 22.319], [9.865, 10.123, 19.542], [6.252, 7.253, 21.837], [4.485, 0.909, 20.168], [7.994, 1.96, 23.797], [9.003, 3.319, 19.944], [10.152, 0.365, 17.785], [1.768, 4.575, 18.635], [7.999, 7.21, 23.792], [0.998, 5.846, 22.323], [6.343, 1.414, 19.466], [0.994, 4.407, 23.852], [1.902, 5.916, 14.311], [4.323, 0.196, 12.745], [1.654, 8.75, 16.658], [4.497, 4.401, 23.847], [2.532, 7.484, 19.665], [8.275, 0.895, 20.2], [9.754, 2.009, 21.842], [2.749, 8.506, 23.426], [3.268, 8.763, 14.178], [9.853, 6.61, 17.658], [0.271, 8.002, 14.145], [4.417, 6.625, 19.946], [7.997, 4.403, 23.848], [6.57, 10.246, 18.367], [9.751, 9.98, 22.039], [7.093, 3.24, 19.913], [8.487, 5.396, 20.076], [6.248, 4.727, 22.034], [2.688, 1.693, 19.682], [1.033, 1.547, 15.384], [4.5, 7.208, 23.792], [2.747, 7.257, 21.839], [9.759, 7.259, 21.84], [6.804, 6.181, 14.868], [7.997, 5.842, 22.321], [1.055, 0.626, 20.266], [2.745, 4.729, 22.037], [7.998, 0.592, 22.326], [4.5, 9.65, 23.85], [7.997, 9.652, 23.851], [1.001, 9.655, 23.856], [3.132, 9.8, 17.102], [3.48, 9.105, 19.046], [0.955, 6.9, 16.088], [7.266, 0.174, 12.818], [1.827, 4.792, 11.836], [8.456, 8.458, 15.497], [5.867, 9.565, 14.485], [0.212, 1.495, 13.39], [2.911, 2.406, 15.726], [8.083, 6.348, 11.838], [9.72, 5.634, 15.333], [0.681, 8.465, 19.671], [2.136, 7.608, 12.978], [1.008, 5.846, 20.164], [3.316, 3.589, 19.272], [6.936, 7.571, 17.624], [1.499, 3.757, 16.829], [8.532, 8.606, 19.628], [5.696, 4.812, 18.861], [5.638, 8.423, 19.05]]}, "structure_after_r2SCAN": {"cell_angstrom": [10.5, 10.5, 29.0], "elements": "Si Si Si O O Si O Si O O O O O Si O Si O Si O O O Si O O Si O O O O O Si Si Si O Si Si O Si O O O O Si O Si O O O O O Si Si O O O Si Si O O O Si O O Si O O O O O O O O O O Hf O Hf Hf Hf O O Hf O O O O O O Hf Hf O Hf Hf O O Hf Hf O O Hf Hf Hf O O O Hf O Hf O Hf Hf O O O O O Hf O O Hf O O O O O O O O O O Hf O O O O O Hf O O Hf O O O Hf O Lu Sr O O O Lu Lu Lu O O Lu O O O O O Sr Lu", "tags": "0111111110000101010111011111001000110011111001111100000000010000100101112111222211211221122121221212212121112212111211221111212112112221212222211111111111111111111", "positions_angstrom": [[6.223, 4.49, 6.513], [6.509, 4.463, 9.598], [8.404, 2.445, 10.742], [6.019, 5.146, 12.495], [9.466, 10.366, 13.754], [0.918, 5.713, 10.761], [0.928, 4.968, 9.335], [9.291, 8.773, 14.003], [8.355, 8.288, 12.752], [4.187, 0.811, 5.862], [7.568, 8.087, 5.964], [6.368, 3.982, 8.041], [7.666, 4.291, 5.765], [3.147, 0.448, 11.571], [9.73, 7.758, 7.445], [6.666, 4.835, 13.948], [4.166, 2.169, 8.056], [9.495, 4.321, 14.395], [9.373, 4.705, 7.699], [7.967, 0.912, 10.3], [1.874, 1.241, 12.073], [4.292, 9.975, 14.177], [4.89, 8.663, 6.317], [3.789, 0.516, 15.343], [1.854, 4.569, 13.392], [7.578, 5.598, 9.894], [2.936, 3.526, 13.884], [9.162, 3.032, 15.34], [3.679, 10.112, 8.156], [10.27, 10.38, 7.173], [7.275, 10.32, 9.367], [9.988, 9.17, 8.187], [6.169, 7.696, 6.773], [6.127, 0.39, 8.338], [5.491, 8.109, 9.736], [4.941, 5.847, 11.489], [9.416, 6.224, 5.416], [9.2, 7.764, 5.91], [9.572, 3.12, 9.85], [3.694, 6.426, 12.206], [1.656, 7.183, 10.534], [0.333, 3.863, 13.593], [2.258, 8.499, 9.788], [8.571, 9.499, 8.864], [10.389, 3.931, 8.712], [6.257, 9.46, 10.336], [6.976, 3.165, 10.492], [10.046, 6.093, 11.433], [3.857, 8.039, 9.442], [8.883, 2.171, 12.235], [9.216, 4.729, 6.069], [3.746, 9.859, 6.536], [6.428, 7.874, 8.396], [5.076, 3.48, 5.907], [2.205, 9.547, 5.995], [0.645, 10.102, 5.839], [0.906, 2.618, 6.17], [0.977, 9.071, 8.807], [0.717, 1.18, 5.368], [4.998, 4.893, 10.161], [3.995, 2.358, 6.436], [5.842, 6.102, 6.475], [2.51, 2.918, 6.044], [4.596, 0.791, 8.819], [4.105, 0.944, 10.334], [0.59, 2.769, 7.79], [10.373, 3.712, 5.493], [2.503, 9.466, 11.091], [10.183, 8.895, 5.144], [6.209, 3.505, 14.7], [8.245, 4.622, 13.354], [5.828, 7.177, 11.008], [9.64, 4.866, 21.893], [2.479, 1.262, 17.645], [8.004, 6.473, 16.359], [4.852, 8.934, 16.852], [0.892, 0.731, 22.186], [6.14, 8.639, 23.283], [2.636, 3.393, 23.286], [6.14, 10.113, 21.894], [0.425, 3.126, 19.054], [-0.018, 2.223, 16.97], [6.14, 2.141, 21.701], [8.7, 2.789, 17.871], [5.672, 2.487, 17.672], [4.388, 2.096, 23.658], [0.89, 2.101, 23.659], [2.286, 6.438, 17.813], [7.176, 2.788, 16.365], [9.64, 3.395, 23.286], [2.642, 10.116, 21.9], [9.566, 7.114, 19.464], [6.137, 3.392, 23.285], [7.251, 4.794, 16.974], [0.89, 7.349, 23.659], [9.643, 8.644, 23.288], [6.736, 9.543, 16.294], [2.64, 2.143, 21.7], [7.306, 0.873, 15.838], [4.39, 0.729, 22.185], [4.388, 5.978, 22.179], [9.773, 10.213, 19.426], [6.143, 7.39, 21.696], [4.378, 1.029, 20.041], [7.886, 2.096, 23.657], [8.901, 3.402, 19.811], [10.06, 0.432, 17.665], [1.674, 4.663, 18.516], [7.891, 7.346, 23.652], [0.889, 5.983, 22.183], [6.237, 1.505, 19.342], [0.886, 4.543, 23.712], [1.862, 5.946, 14.244], [4.302, 0.232, 12.71], [1.593, 8.813, 16.605], [4.389, 4.538, 23.707], [2.44, 7.574, 19.534], [8.191, 1.02, 20.06], [9.646, 2.146, 21.702], [2.641, 8.642, 23.286], [3.248, 8.784, 14.118], [9.795, 6.669, 17.538], [0.244, 8.059, 14.092], [4.314, 6.68, 19.867], [7.888, 4.539, 23.708], [6.474, 10.317, 18.295], [9.642, 10.116, 21.899], [6.998, 3.343, 19.768], [8.375, 5.513, 19.944], [6.139, 4.863, 21.894], [2.581, 1.805, 19.557], [1.003, 1.612, 15.298], [4.392, 7.344, 23.652], [2.639, 7.393, 21.699], [9.651, 7.395, 21.7], [6.776, 6.218, 14.73], [7.889, 5.978, 22.181], [0.947, 0.742, 20.135], [2.637, 4.866, 21.897], [7.89, 0.728, 22.186], [4.392, 9.786, 23.71], [7.889, 9.788, 23.711], [0.892, 9.792, 23.716], [3.081, 9.849, 17.028], [3.426, 9.18, 18.97], [0.905, 6.952, 16.0], [7.23, 0.211, 12.781], [1.795, 4.82, 11.778], [8.411, 8.496, 15.418], [5.838, 9.592, 14.429], [0.186, 1.524, 13.329], [2.885, 2.459, 15.658], [8.053, 6.395, 11.804], [9.656, 5.675, 15.218], [0.59, 8.556, 19.544], [2.103, 7.639, 12.909], [0.908, 5.952, 20.026], [3.225, 3.688, 19.134], [6.885, 7.604, 17.541], [1.438, 3.831, 16.718], [8.436, 8.702, 19.504], [5.591, 4.897, 18.716], [5.598, 8.478, 18.993]]}, "run_times": ["melt and quench of 2 cells with the learned potential PET-MAD, 64 runs (163 atoms): 2,035 to 5,457 s each on 4 vCPUs (AMD EPYC, Intel Xeon).", "r²SCAN relaxation, 127 runs (163 atoms): 138 to 1,285 s each on 16 vCPUs (AMD EPYC, Intel Xeon).", "HSE06 single point, 4 runs (163 atoms): 678 to 1,212 s each on 16 vCPUs (Intel Xeon)."]}